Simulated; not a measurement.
{"title": "Diffusion of Ge through NbC, by Nb vacancies", "series": ["Ge in conducting carbides, on a metal's site", "Guests in NbC, on the Nb site"], "method": "Plane-wave PAW DFT in our DFT code, in a neutral periodic cell of the ideal crystal, of fixed size, at 0 K, with no zero-point energy or spin–orbit coupling. The learned potential PET-OMat-S 1.0 proposed starting structures, and gives none of the values. r²SCAN relaxed them with quicker settings: a 2×2×2 k-mesh, a smearing of 0.2 eV, coarser grids, larger cores for a host's late metals, and plane waves that fade out around 390 eV. r²SCAN's energies are single points at those structures, on a 5×5×5 mesh (interpolated from a coarser one) with that cutoff at 390 eV and a search for lower electronic and magnetic states, and are extrapolated from a smearing of 0.1 eV to none. PBEsol, RPBE and optB86b-vdW gave single points on the coarse mesh, with spin only where r²SCAN has moments and with those structures stretched to each one's own lattice, and take r²SCAN's correction for the mesh.", "search": "The potential found 31 forms and tried 147 paths between them. r²SCAN then made 29 relaxations, screened the saddles that could matter by single points, and made 14 climbing-image elastic bands, from bent starts. No saddle's vibrations were calculated. The search allows one vacancy, within 5.8 Å of the guest, and at most one host atom on a wrong site, so it leaves out clusters of vacancies. This is diffusion through the perfect lattice, while in a real film grain boundaries are often much faster.", "definitions": "The migration barrier is the highest saddle of the lowest path found on which the guest can travel without end, over the defect's lowest form. The pair has to travel as a whole, so the vacancy must also get round the guest, or leave it and come back. A binding energy is positive where the two attract. The activation energies are the highest saddle over the lone guest on its site, with and without the cost of making the vacancy, and hold at low temperature while few guests are paired. But where a vacancy costs less than the binding energy, most guests on these sites are paired in equilibrium, so the one with equilibrium vacancies counts from the pair, and equals the migration barrier. Clusters aren't allowed for. A guest that prefers another sort of site has to pay that difference too. A removed host atom goes to a reservoir at either of two limits. Each is where the host meets that pure element (body-centred cubic Nb; diamond) or, if that comes first, where the other element's vacancies cost nothing. Each method has its own limits, which are named as in r²SCAN. These are outer bounds, which ignore antisites, the host's other compounds and any that the guest would form. A relaxation volume is by how much the defect would swell a free crystal, and directions are on the conventional cell's three axes.", "known_errors": "Against measurements, the main method's activation energies with equilibrium vacancies, taken at a pure element's chemical potential or midway between the two and not at these records' narrower limits, were 51% off on average (2.25 eV, and at worst 101% too high, for Mo in MoSi₂) for 10 cases in TiC, ZrC, NbC, NiAl, MoSi₂, TiSi₂, CoSi₂ and TiN, and 9 were too high. That misses our mark for the values. The other functionals erred alike. The cell's size and the search's limits explain a part. The rest, which wasn't tested, is probably that real samples are off stoichiometry, and diffuse by clusters of defects or along boundaries. So diffusion in a real film may be many decades faster. The barrier wasn't checked apart from the other terms. In tests, a final mesh 1.6 times as dense moved 9 barriers by 0.01 eV on average (0.4% of their size, and 0.03 eV at most), and 21 vacancies' formation energies by 0.03 eV on average (1.4% of their size, and 0.13 eV at most). Cells of twice the size moved 14 barriers by 0.09 eV on average (3.0% of their size, and 0.39 eV at most), and 12 vacancies' formation energies by 0.07 eV on average (2.3% of their size, and 0.29 eV at most). VASP in our DFT code's place moved 7 barriers by 0.01 eV on average (0.3% of their size, and 0.02 eV at most), and 4 vacancies' formation energies by 0.01 eV on average (0.3% of their size, and 0.02 eV at most). The search can miss a lower path or form. Of 53 routes that a test searched again, twice as hard and with other potentials, 4 ended with a saddle or a resting form over 0.1 eV lower, and 2 with one that much higher, by up to 23% of the barrier. Binding energies are less sure in proportion. The denser mesh moved 7 of them by 0.03 eV on average (9% of their size, and 0.06 eV at most), and the larger cells moved 10 by 0.04 eV (10%, and 0.14 eV at most).", "host": {"name": "NbC", "structure": "rock salt", "space_group": "Fm-3m (225)", "r²SCAN lattice constants, Å": [4.482, 4.482, 4.482], "r²SCAN bulk modulus, GPa": 311, "supercell": "128 sites, at least 12.68 Å from their images", "formation energy, eV per atom": {"r²SCAN": -0.69, "PBEsol": -0.63, "RPBE": -0.61, "optB86b-vdW": -0.65}, "r²SCAN mean Bader charges, e": {"Nb": 1.85, "C": -1.85}, "r²SCAN chemical potentials, in eV from the pure elements'": {"Nb-rich (where C vacancies cost nothing)": {"Nb": -1.32, "C": -0.06}, "C-rich": {"Nb": -1.38, "C": 0.0}}}, "values": {"migration barrier, eV": {"r²SCAN": 4.0, "PBEsol": 4.44, "RPBE": 4.0, "optB86b-vdW": 4.27}, "vacancy's formation energy, eV": {"against pure Nb": {"r²SCAN": 4.43, "PBEsol": 4.94, "RPBE": 4.22, "optB86b-vdW": 4.68}, "Nb-rich (where C vacancies cost nothing)": {"r²SCAN": 3.11, "optB86b-vdW": 3.5}, "C-rich": {"r²SCAN": 3.04, "optB86b-vdW": 3.38}}, "activation energy with equilibrium vacancies, eV": {"Nb-rich (where C vacancies cost nothing)": {"r²SCAN": 7.1, "optB86b-vdW": 7.84}, "C-rich": {"r²SCAN": 7.03, "optB86b-vdW": 7.71}}, "binding energy of the lowest pair, eV": {"r²SCAN": 0.01, "PBEsol": -0.06, "RPBE": -0.04, "optB86b-vdW": -0.06}, "activation energy at a fixed concentration of vacancies, eV": {"r²SCAN": 3.99, "PBEsol": 4.5, "RPBE": 4.05, "optB86b-vdW": 4.33}, "r²SCAN binding energy of a pair 5.49 Å apart, eV": -0.13, "the path's highest hop that moves the guest": {"in which": "the guest moves 2.5 Å", "its top over the lowest pair, eV": {"r²SCAN": 1.1, "PBEsol": 1.37, "RPBE": 1.2, "optB86b-vdW": 1.3}}, "directions": "That barrier is for travel in all three dimensions.", "agreement": "r²SCAN, PBEsol, RPBE and optB86b-vdW put the migration barrier from 4.00 to 4.44 eV, a spread of 11% of r²SCAN's value."}, "rates": {"about": "Each is log₁₀ of a rate in s⁻¹, as ν exp(−E/kT) with that functional's energy. ν is 4.4 THz, the frequency in a sine-shaped well of the limiting hop's r²SCAN height, length and mass. That leaves out the entropy and the number of equivalent hops, which can add two or more decades, and an error of 0.1 eV is 0.75 decades at 400 °C.", "one pair's passages over the highest saddle": {"100 °C": {"r²SCAN": -41.4, "PBEsol": -47.4, "RPBE": -41.4, "optB86b-vdW": -45.1}, "400 °C": {"r²SCAN": -17.3, "PBEsol": -20.6, "RPBE": -17.3, "optB86b-vdW": -19.4}, "800 °C": {"r²SCAN": -6.2, "PBEsol": -8.2, "RPBE": -6.2, "optB86b-vdW": -7.4}}}, "the lowest form, in r²SCAN": {"form": "The guest is on a site of Nb, 0.03 Å from its centre. Empty site: Nb (4.4 Å from the guest).", "guest's nearest atoms' distances, Å": {"C": [2.07, 2.2, 2.21, 2.22, 2.22, 2.23]}, "guest's Bader charge, e": 1.39, "guest's Bader volume, Å³": 9.5, "guest's moment, μB": 0.0, "relaxation volume, Å³": -3.1, "atoms around the guest (x y z from it, Å)": "C 2.07 0.00 -0.01; C -2.20 0.00 -0.01; C -0.04 0.00 2.21; C -0.04 2.22 -0.01; C -0.04 -2.22 -0.01; C -0.04 0.00 -2.23; Nb -0.05 2.24 2.24; Nb 2.29 -0.01 2.21; Nb -0.02 -2.24 -2.25; Nb -0.04 -2.25 2.24; Nb 2.28 2.21 -0.02; Nb 2.28 -2.22 -0.01; Nb -0.04 2.25 -2.26; Nb 2.28 0.00 -2.23; Nb -2.31 0.01 2.23; Nb -2.30 -2.24 0.00; Nb -2.30 2.24 0.00; Nb -2.30 0.00 -2.25"}, "the highest saddle, in r²SCAN": {"on a hop in which": "an atom of Nb moves 3.13 Å", "that atom's nearest atoms' distances, Å": {"C": [1.95, 2.06, 2.19, 2.21]}, "guest's nearest atoms' distances, Å": {"C": [1.96, 2.06, 2.08, 2.4, 2.44], "Nb": [2.54]}, "guest's Bader charge, e": 1.17, "guest's Bader volume, Å³": 10.0, "guest's moment, μB": 0.0, "relaxation volume, Å³": 5.4, "atoms around the guest (x y z from it, Å)": "C 0.22 -1.94 -0.19; C -2.03 0.29 -0.18; C 0.21 0.29 2.05; C 0.30 0.30 -2.37; C 2.40 0.30 -0.27; Nb 1.21 1.91 -1.15; C -0.05 2.74 0.07; Nb -2.11 -2.01 -0.18; Nb 0.22 -2.00 2.14; Nb -2.06 0.31 2.09; Nb 0.22 -1.94 -2.50; Nb -2.01 0.37 -2.45; Nb 2.53 -1.93 -0.19; Nb 2.47 0.36 2.03; Nb -2.09 2.60 -0.24; Nb 0.26 2.58 2.11; C -2.02 -1.95 2.05"}, "path": {"about": "Energies here are r²SCAN's with the quicker settings, over form A, which is the lowest with the final ones. These hops can be repeated without end, and each round advances the guest by 1.58 Å along [1 0 -1] on average.", "forms": {"A": {"energy, eV": 0.0, "form": "The guest is on a site of Nb, 0.03 Å from its centre. Empty site: Nb (4.4 Å from the guest)."}, "B": {"energy, eV": 0.25, "form": "The guest is on a site of Nb, 0.33 Å from its centre. Empty site: Nb (2.8 Å from the guest)."}}, "hops": [{"from": "B", "to": "B", "in which": "an atom of Nb moves 3.13 Å", "top, eV": 3.86}, {"from": "B", "to": "B", "in which": "the guest moves 2.5 Å", "top, eV": 1.1}]}, "notes_on_the_results": {"doubts": ["In PBEsol and RPBE, unlike r²SCAN, this ideal crystal would gain by forming vacancies or its elements at any chemical potentials, so they have no values at the limits. In PBEsol that may come only from a slight distortion of the perfect supercell."]}, "run_times": ["r²SCAN relaxation of the perfect supercell, in our DFT code (128 atoms): 99 s on 16 vCPUs (AMD EPYC).", "r²SCAN single points at the full cutoff, on the fine mesh with a search for lower electronic states, and on the coarse mesh, in our DFT code, 2 runs (127 to 128 atoms): 658 to 736 s each on 16 vCPUs (AMD EPYC).", "single points in PBEsol, RPBE, optB86b-vdW, in our DFT code, 2 runs (127 to 128 atoms): 96 s each on 8 vCPUs (AMD EPYC).", "relaxations of a reference crystal or molecule in each functional, in our DFT code, 8 runs (1 to 8 atoms): 4 to 17 s each on 8 vCPUs (AMD EPYC).", "a search for forms and paths with the learned potential PET-OMat-S 1.0, which only proposes structures (127 atoms): 2,625 s on 8 vCPUs (AMD EPYC).", "a stretch of the search for the lowest path, which is many r²SCAN relaxations and elastic bands, in our DFT code (127 atoms): 393 s on one H100.", "r²SCAN single points at the full cutoff, on the fine mesh with a search for lower electronic states, and on the coarse mesh, in our DFT code, 5 runs (127 to 128 atoms): 25 to 35 s each on one H100.", "single points in PBEsol, RPBE, optB86b-vdW, in our DFT code, 2 runs (127 to 128 atoms): 13 to 33 s each on one H100.", "a search for single sites' forms with the learned potential PET-OMat-S 1.0, which only proposes structures, 2 runs (127 to 128 atoms): 47 to 439 s each on 4 vCPUs (AMD EPYC, Intel Xeon).", "r²SCAN relaxations of one site, in our DFT code, 2 runs (127 to 128 atoms): 100 to 807 s each on 8 vCPUs (AMD EPYC, AMD EPYC 9755)."]}